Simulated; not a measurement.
{"formula": "FeCo2Pd6", "space_group": "C2/m", "property": "relaxed structure and formation energy", "method": {"name": "r²SCAN", "program": "dft", "known_error": "On magnetic metals in our tests, it missed measured formation enthalpies by 0.08 eV per atom and volumes by 2% on average. Its competing phases and elements may have used any of our builds. Put on one zero, their energies agreed within 0.13 meV per atom in nine of ten, but about one magnetic run in fifty ended in another state."}, "notes": ["A learned potential took the relaxation's first steps, and DFT finished it. No distortion of lower symmetry was looked for, except any that an order of spins or orbitals brings, so the crystal may be unstable against one.", "The hull is built from a list of measured and predicted phases of these elements, in the same method. Most of those were relaxed by a learned potential and then loosely by DFT, which in a few left the potential's cell as it was.", "In our tests the cohesive energies of 22 transition metals missed by 0.4 eV per atom on average, and a compound carries its elements' errors in proportion.", "The states at the Fermi level are averaged over about 0.1 eV.", "A label such as Pd1 counts that element's sites, in the structure's order.", "Our list of phases has no other structure of this formula, so none was compared.", "r²SCAN puts the magnetic metals Cr, Fe and Co too low in energy beside many of their compounds, so one that has been made can seem unstable, most of all where that element is among its competing phases. In our tests, the formation energies of CoSb, Co₂P, Zr₂Co, HfCo₂, FeGe, FeSi and Cr₃Si lay about 0.1 to 0.2 eV per atom above measured ones, but those of Pt's alloys with Cr or Fe (CrPt₃, FePt, FePt₃ and Fe₃Pt) lay about as far below.", "r²SCAN can give a metal moments that are too large, or that the real one lacks, and can choose the wrong order."], "structure": {"cell": {"a": 8.718, "b": 3.936, "c": 7.961, "beta": 113.2}, "sites": [["Fe", "2a", 0, 0, 0], ["Co", "4i", 0.3073, 0, 0.1047], ["Pd", "4i", 0.018, 0, 0.6866], ["Pd", "4i", 0.3285, 0, 0.4398], ["Pd", "4i", 0.3557, 0, 0.803]], "relaxed_in": "r²SCAN", "before_relaxation": {"source": "a calculated one from the Alexandria database", "space_group": "C2/m", "cell": {"a": 8.615, "b": 3.886, "c": 8.109, "beta": 110}, "sites": [["Fe", "2a", 0, 0, 0], ["Co", "4i", 0.312, 0, 0.1001], ["Pd", "4i", 0.0127, 0, 0.6828], ["Pd", "4i", 0.3299, 0, 0.4388], ["Pd", "4i", 0.3503, 0, 0.7997]]}}, "values": {"formation_energy_eV_per_atom": -0.054, "energy_above_hull_meV_per_atom": 40, "cohesive_energy_eV_per_atom": 4.36, "band_gap_eV": 0.0, "states_at_fermi_level_per_eV_per_atom": 0.63, "unenhanced_sommerfeld_coefficient_mJ_per_K2_per_mol_of_atoms": 1.49, "density_g_per_cm3": 10.74, "volume_Å3_per_atom": 13.95, "magnetic_order": "ferromagnetic", "kind_of_order_is_decided_in_this_method": true, "net_moment_μB_per_formula_unit": 9.18, "dimensions_of_bonding": 3, "is_polar": false, "nearest_neighbours_Å": {"Fe–Co": 2.47, "Fe–Pd": 2.52, "Co–Pd": 2.6}, "neighbours": {"Fe": "6 Co (2 at 2.47 and 4 at 2.91 Å) and 6 Pd (4 at 2.52 and 2 at 2.56 Å) [distorted cuboctahedron]", "Co": "3 Fe (1 at 2.47 and 2 at 2.91 Å), 2 Co at 2.52 Å and 7 Pd at 2.60 to 2.73 Å", "Pd1": "1 Fe at 2.56 Å, 2 Co at 2.64 Å and 9 Pd at 2.72 to 2.86 Å [cuboctahedron]", "Pd2": "1 Co at 2.60 Å and 11 Pd (1 at 2.76, 7 at 2.78 and 3 at 2.81 Å) [cuboctahedron]", "Pd3": "2 Fe at 2.52 Å, 4 Co (1 at 2.60, 2 at 2.69 and 1 at 2.73 Å) and 6 Pd at 2.72 to 2.81 Å"}, "shortest_distances_of_other_pairs_Å": {"Fe–Fe": 3.94}, "lowest_mixture_of_other_formulas": [{"formula": "FePd5", "space_group": "Cmmm", "share_of_atoms": 0.444, "formation_energy_eV_per_atom": -0.135, "structure_is_from": "Alexandria"}, {"formula": "FePd8", "space_group": "I4/mmm", "share_of_atoms": 0.333, "formation_energy_eV_per_atom": -0.104, "structure_is_from": "OQMD"}, {"formula": "Co", "share_of_atoms": 0.222}], "energy_above_that_mixture_meV_per_atom": 40}, "notes_on_the_results": {"notes": ["The formation energy is relative to ferromagnetic bcc Fe, ferromagnetic fcc Co (lower in r²SCAN than its usual form) and fcc Pd (ferromagnetic in r²SCAN, unlike the real metal; the moments lower that metal by about 10 meV per Pd atom)."]}, "run_times": {"relaxation_and_ground_state": ["The learned potential PET-OMat, first guess at the structure, which DFT may not use (9 atoms): 8 s on 4 vCPUs (AMD EPYC).", "r²SCAN single point, 2 runs (9 atoms): 13 s (72 k-points, spin-polarised) and 21 s (400 k-points, light settings) on 4 vCPUs (AMD EPYC).", "r²SCAN single point, 22 runs (spin-polarised): from 12 s (9 atoms, 400 k-points, light settings) to 1.7 min (36 atoms, 240 k-points) on 16 vCPUs (AMD EPYC), summing to 12 min.", "r²SCAN relaxation, 4 runs (spin-polarised): from 30 s (9 atoms, 300 k-points, 7 steps) to 72 s (18 atoms, 480 k-points, 5 steps) on 16 vCPUs (AMD EPYC), summing to 3.7 min.", "r²SCAN single point with band energies, 2 runs (9 atoms, 960 k-points, bands at 241 k-points, spin-polarised): 30 to 47 s each on 16 vCPUs (AMD EPYC).", "Together these used 4.7 vCPU-hours."]}}